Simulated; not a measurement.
{"formula": "Ti2PdAuAl2", "space_group": "P-6m2", "property": "orbital make-up of the electronic states", "method": {"name": "r²SCAN, with Löwdin's projections of the states", "program": "our DFT code", "known_error": "In our tests on 61 crystals, our DFT code and VASP agreed within 0.05 eV on a centre and 1 point on a share nine times in ten, but another choice of orbitals often changes a share by 10 to 60% of itself, and typically moves a centre by 0.1 eV, or by 0.3 for an early metal's d and 0.7 for a metal's p."}, "notes": ["Our DFT code projects the states on free atoms' orbitals, made orthogonal by Löwdin's method, and our own script averages over energy, so counts and shares are approximate.", "A shell's centre is the mean energy of the middle 80% of its filled states, over all its element's atoms, and its marks are the means around their 10% and 90% points. Its count includes its share of the bonds, so a formally empty shell has one too.", "Energies are from the Fermi level, and states are counted down to −12 eV, or −17 for Ti 3d and Al 3p. A shell may have gaps between its marks, so its centre is a mean and needn't be a level. Weight in a distant band can pull a mark far out, and the centre too.", "Densities of states are of both spins, and are converged to about 5%, except beside narrow peaks and in dips. Those at the Fermi level are averaged over about 0.1 eV, so beside a steep edge they take in its tail.", "The rest of the states lies in shells that aren't named, such as most elements' outer s, or in no orbital, as between the atoms. Most metals' empty p shells aren't projected on, so their neighbours' counts and shares take in part of that weight.", "These states are calculated without spin–orbit coupling, which would split Au 5d.", "The remaining notes are on the crystal's structure and ground state.", "r²SCAN can give a metal moments that are too large, or that the real one lacks, and can choose the wrong order."], "values": {"filled_shells": {"Ti 3d": {"electrons_per_atom": 2.8, "centre_eV": -1.75, "lower_mark_eV": -5.3, "upper_mark_eV": -0.3}, "Pd 4d": {"electrons_per_atom": 9.2, "centre_eV": -3.93, "lower_mark_eV": -5.1, "upper_mark_eV": -2.5}, "Au 5d": {"electrons_per_atom": 9.5, "centre_eV": -5.92, "lower_mark_eV": -6.8, "upper_mark_eV": -4.2}, "Al 3p": {"electrons_per_atom": 2.6, "centre_eV": -3.22, "lower_mark_eV": -6.8, "upper_mark_eV": -0.7}}, "states_at_the_fermi_level_per_eV_per_atom": 0.44, "mean_states_per_eV_per_atom_in_ranges_from_the_fermi_level": {"−1.5 to 0 eV": 0.65, "−0.3 to 0 eV": 0.53, "0 to 0.3 eV": 0.44, "0 to 1.5 eV": 0.89}, "shares_at_the_fermi_level_percent": {"Ti 3d": 64, "Al 3p": 18, "Pd 4d": 7, "Au 5d": 4, "the rest": 8}, "states_at_the_fermi_level_per_eV_per_atom_of_its_element": {"Ti 3d": 0.84, "Pd 4d": 0.18, "Au 5d": 0.092, "Al 3p": 0.23}}, "structure": {"cell": {"a": 4.403, "c": 5.695}, "sites": [["Ti", "2g", 0, 0, 0.2413], ["Pd", "1c", "1/3", "2/3", 0], ["Au", "1f", "2/3", "1/3", 0.5], ["Al", "1d", "1/3", "2/3", 0.5], ["Al", "1e", "2/3", "1/3", 0]], "relaxed_in": "r²SCAN", "starting_structure": "a calculated one from the Open Quantum Materials Database"}, "ground_state": {"method": "r²SCAN", "program": "our DFT code", "energy_above_hull_meV_per_atom": 33, "magnetic_order": "ferromagnetic"}, "notes_on_the_results": {"notes": ["Within 1.5 eV of the Fermi level the density of states, per eV and atom and averaged over about 0.1 eV, is highest (1.23) at +0.60 eV. Within 1.5 eV of the Fermi level it is lowest (0.42) at +0.10 eV."]}, "run_times": {"this_property": ["Our DFT code, r²SCAN single point with density of states, 2 runs (6 atoms, 3,468-point k-mesh for the density of states, spin-polarised): 33 s (486 k-points) and 48 s (1,960 k-points) on 16 vCPUs (AMD EPYC)."]}}